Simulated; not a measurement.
{"formula": "K2AgAs", "space_group": "Cmcm", "property": "lattice thermal conductivity", "of": {"temperature_K": 300}, "method": {"name": "the phonons' Boltzmann equation with three-phonon, four-phonon and isotope scattering, and wave-like tunnelling between branches, on forces from r²SCAN+rVV10", "program": "The DFT code, phono3py 4.13 and FourPhonon 1.3, with our own scripts for the force constants", "known_error": "In our test of r²SCAN near 300 K on 44 crystals that are bonded in three dimensions, it lay typically 13% above single crystals' measured values and 50% above polycrystals', and one in ten was off by a factor of 2."}, "notes": ["The conductivity is a mean over directions, for the perfect lattice as it is at 0 K, whether or not that survives to this temperature.", "The force constants were fitted to the forces in 140 randomly displaced supercells, with Born charges found by perturbation theory with r²SCAN.", "The strongest bonds set the cubic forces' share, which says little of a loosely held atom.", "The carriers' medians are weighted by the heat that each mode carries, and that of the free path needn't be the product of the other two. These medians follow whichever modes still carry the heat, so more scattering can raise them.", "Branches are counted from the lowest at each wavevector.", "The phonons' mesh has 1,386 wavevectors, and a listed mode's share of the heat is that of all its equivalent wavevectors together. The modes nearest Γ also stand for the longer waves that the mesh misses, so their shares, and those of the lowest frequencies, depend on the mesh.", "Tunnelling between branches is in the conductivity, and is left out of the shares of the heat and of the medians.", "Wavevectors q are in the reciprocal axes of the conventional cell.", "The remaining notes are on the crystal's structure and ground state.", "The gap in r²SCAN+rVV10 is typically 20 to 30% too narrow, by our tests."], "values": {"conductivity_W_per_m_K": 1.5, "conductivity_by_axis_W_per_m_K": {"a": 1.4, "b": 1.3, "c": 1.8}, "isotopically_pure_conductivity_W_per_m_K": 1.5, "conductivity_in_100_nm_grains_W_per_m_K": 1.3, "conductivity_by_axis_within_one_100_nm_grain_W_per_m_K": {"a": 1.2, "b": 1.0, "c": 1.6}, "frequency_below_which_heat_is_carried_in_100_nm_grains_cm-1": {"50%": 44, "90%": 113}, "percent_of_heat_by_the_lowest_three_branches_in_100_nm_grains": 69, "lattice_thermal_diffusivity_mm2_per_s": 1.1, "isochoric_heat_capacity_MJ_per_m3_K": 1.39, "heat_carriers": {"median_free_path_nm": 12, "median_speed_km_per_s": 1.7, "median_lifetime_ps": 6.6, "percent_of_heat_capacity_that_carries_half_the_heat": 2.1}, "frequency_below_which_heat_is_carried_cm-1": {"50%": 39, "90%": 105}, "percent_of_heat_by_frequency_cm-1": {"0 to 20": 19, "20 to 40": 33, "40 to 60": 23, "60 to 80": 6, "80 to 100": 7, "100 to 120": 6, "120 to 140": 2, "over 140": 4}, "percent_of_heat_by_branch": {"1": 24, "2": 27, "3": 24, "4": 2, "5": 1, "6": 1, "7 to 24": 20}, "modes_that_carry_the_most_heat": [{"branch": 3, "at": "q = (0, 1/9, 0)", "equivalent_wavevectors": 2, "frequency_cm-1": 17, "speed_km_per_s": 3.5, "lifetime_ps": 43, "percent_of_heat": 1.7}, {"branch": 3, "at": "q = (1/7, 1/9, 1/11)", "equivalent_wavevectors": 8, "frequency_cm-1": 28, "speed_km_per_s": 3.4, "lifetime_ps": 14, "percent_of_heat": 1.6}, {"branch": 2, "at": "q = (1/7, 1/9, 1/11)", "equivalent_wavevectors": 8, "frequency_cm-1": 19, "speed_km_per_s": 2.6, "lifetime_ps": 22, "percent_of_heat": 1.6}, {"branch": 2, "at": "q = (0, 1/9, 0)", "equivalent_wavevectors": 2, "frequency_cm-1": 12, "speed_km_per_s": 2.4, "lifetime_ps": 83, "percent_of_heat": 1.6}, {"branch": 2, "at": "q = (0, 0, 1/11)", "equivalent_wavevectors": 2, "frequency_cm-1": 13, "speed_km_per_s": 2.5, "lifetime_ps": 68, "percent_of_heat": 1.5}, {"branch": 3, "at": "q = (1/7, 0, 0)", "equivalent_wavevectors": 2, "frequency_cm-1": 18, "speed_km_per_s": 3.5, "lifetime_ps": 36, "percent_of_heat": 1.5}, {"branch": 3, "at": "q = (0, 1/9, 1/11)", "equivalent_wavevectors": 4, "frequency_cm-1": 27, "speed_km_per_s": 3.6, "lifetime_ps": 16, "percent_of_heat": 1.3}, {"branch": 1, "at": "q = (1/7, 1/9, 0)", "equivalent_wavevectors": 4, "frequency_cm-1": 14, "speed_km_per_s": 2.2, "lifetime_ps": 46, "percent_of_heat": 1.2}], "heat_capacity_weighted_anharmonic_linewidth_percent_of_frequency": 3.0, "cubic_forces_at_classical_thermal_displacements_percent_of_harmonic": 25, "four_phonon_percent_of_heat_carrying_phonons_scattering": 11, "tunnelling_percent_of_conductivity": 8}, "structure": {"cell": {"a": 9.894, "b": 7.873, "c": 5.949}, "sites": [["K", "8g", 0.1713, 0.3577, 0.25], ["Ag", "4a", 0, 0, 0], ["As", "4c", 0, 0.7391, 0.25]], "relaxed_in": "r²SCAN+rVV10", "starting_structure": "a measured one from the Crystallography Open Database"}, "ground_state": {"method": "r²SCAN+rVV10", "program": "dft", "energy_above_hull_meV_per_atom": 0, "magnetic_order": "none"}, "notes_on_the_results": {"notes": ["The conductivity would be 14% higher without four-phonon scattering, and unchanged in the relaxation-time approximation.", "Our own correction for the longest sound waves, which phono3py's mesh samples poorly, gives 8% of the conductivity.", "The grains' walls are taken to scatter every phonon. The conductivity in grains includes 0.12 W/(m K) of tunnelling, which was calculated again with the walls' scattering added to the modes' widths. The values by axis within one grain include tunnelling.", "Tunnelling isn't calculated again for the mean values without four-phonon scattering and with one isotope of each element, but is held at 0.12 W/(m K).", "By the fitted force constants, the lowest optical mode at Γ is 66 cm⁻¹, moving the atoms mostly along a, with 100% of its kinetic energy on Ag; and the lowest mode of the waves that double the cell, at the zone-boundary point q = (1, 0, 0), is 38 cm⁻¹, moving the atoms mostly along b, with 54% of its kinetic energy on Ag, 34% on As and 12% on K. Under 40 cm⁻¹ the fit can be off by tens of cm⁻¹, and can hide a weak instability. A mode can be low because its atoms are heavy, so these shares needn't show which atom is held most loosely.", "A separate calculation of its harmonic spectrum, by frozen waves, found no imaginary mode at its own wavevectors.", "The remaining notes are on the crystal's structure and ground state.", "The crystal's relaxation began in space group C222_1 with 8 atoms in the primitive cell, and ended within 0.03 Å of the higher symmetry of space group Cmcm."]}, "run_times": {"this_property": ["Drawing of randomly displaced supercells: 1 s on 4 vCPUs (Intel Xeon).", "r²SCAN+rVV10 single point, 124 runs: from 9 s (32 atoms, 6 k-points) to 32 s (40 atoms, 16 k-points) on 16 vCPUs, summing to 30 min.", "r²SCAN+rVV10 single point, 20 runs (24 atoms): from 17 s (2×2×2 k-mesh) to 25 s (9 k-points) on 4 vCPUs (AMD EPYC), summing to 6.8 min.", "r²SCAN DFPT permittivity and Born charges with their ground state (8 atoms, 72 k-points, 480-point k-mesh for the density and further k-points of its own for the field's response): 56 s on 16 vCPUs (AMD EPYC).", "phono3py and FourPhonon, phonon Boltzmann transport with three-phonon scattering and randomly sampled four-phonon processes, after a fit of force constants to given forces (8 atoms, 1,386 three-phonon q-points): 3.9 min on 16 vCPUs (Intel Xeon).", "Together these used 9.7 vCPU-hours."]}}